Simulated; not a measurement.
{"series": "The resistance of grain boundaries in NiSi2 (fluorite): the misorientation of the (114) twin, on other planes through [1-10]", "what_changes": "the plane's inclination to (114). A member keeps its usual name, which may be another description of the same boundary.", "about": "These values are gathered from the members' own records, and the series may have further members that aren't given here. A pair of members is compared in the methods that have both. The methods disagree on it if two put it in opposite orders, each by more than any stated margin, and it's otherwise too close to tell if one is within that margin. Signs are counted likewise. A percentage is null where the mean size is within the margin. Agreement between methods doesn't show that they're right.", "quantities": [{"quantity": "the specific resistance at 300 K, in fΩ m²", "methods_and_checks": ["Landauer transmission from plane-wave DFT, in r²SCAN, PBEsol and LAK (the meta-GGA of Lebeda, Aschebrock and Kümmel), across one flat, ordered boundary that r²SCAN relaxed from potentials' proposals. The resistance leaves out the perfect crystals' ballistic one. We found no usable measurement of the resistance of a boundary or fault in such a compound. On elemental metals' clean boundaries this method missed its lab check, as in earlier studies, since real polycrystals resisted up to several times as much."], "members": [{"member": "Σ9 (114)[1-10] symmetric tilt boundary, at 0.0°", "note": "Few or none of the search's random starts led straight to this form, so a lower one may well exist.", "r²SCAN": 4.45, "PBEsol": 3.74, "LAK": 4.92}, {"member": "Σ9 (111)/(-1-15)[1-10] asymmetric tilt boundary, at 35.3°", "note": "Few or none of the search's random starts led straight to this form, so a lower one may well exist.", "r²SCAN": 5.59, "PBEsol": 4.84, "LAK": 6.04}, {"member": "Σ9 (221)[1-10] symmetric tilt boundary, at 90.0°", "r²SCAN": 2.45, "PBEsol": 2.34, "LAK": 2.66}], "agreement": {"margin": 0.02, "all methods": {"on_each_member's_sign": {"agree": 3, "disagree": 0}, "on_each_pair's_order": {"agree": 3, "disagree": 0}}, "PBEsol against r²SCAN": {"on_each_member's_sign": {"agree": 3, "disagree": 0}, "on_each_pair's_order": {"agree": 3, "disagree": 0}, "mean_difference": -0.523, "mean_absolute_difference_as_percent_of_the_mean_size": 12.6, "mean_absolute_difference_in_changes_between_members_as_percent_of_their_mean_size": 20.4}, "LAK against r²SCAN": {"on_each_member's_sign": {"agree": 3, "disagree": 0}, "on_each_pair's_order": {"agree": 3, "disagree": 0}, "mean_difference": 0.377, "mean_absolute_difference_as_percent_of_the_mean_size": 9.0, "mean_absolute_difference_in_changes_between_members_as_percent_of_their_mean_size": 8.3}}}]}